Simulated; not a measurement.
{"material": "amorphous Si₃₃Te₆₇", "nominal_atomic_percent": {"Si": 33.0, "Te": 67.0}, "how_its_cells_were_made": "A learned potential (a NEP) cooled 6 melts of about 100 atoms (starting temperature 1200 K) at 0.7 K/ps, under 0.3 GPa, and another, PET-MAD, annealed them. VASP, in r²SCAN+rVV10 without spin, then relaxed each glass's atoms and volume at 0 K. The melts were cooled under a load, which was chosen to bring six trial glasses near their measured densities. So fast a quench leaves more disorder than a real glass has, and the composition may really crystallise or unmix.", "cell": "Number 1 of 6. One cell's values scatter about the glass's.", "atoms_in_the_cell": {"Si": 33, "Te": 67}, "structure": {"method": "A learned potential's quench, last relaxed in r²SCAN+rVV10 by our DFT code.", "cubic_cell_side_angstrom": 15.426, "positions_angstrom": {"Si": [[11.38, 0.14, 5.69], [1.93, 12.78, 15.39], [4.76, 12.49, 2.69], [4.05, 9.61, 0.77], [1.78, 15.0, 3.27], [9.08, 15.11, 8.04], [9.52, 1.16, 4.69], [4.08, 11.88, 6.33], [9.45, 7.48, 8.42], [5.38, 5.29, 4.65], [0.53, 4.19, 10.18], [10.37, 9.33, 13.88], [4.9, 3.07, 13.89], [10.84, 9.84, 10.17], [0.48, 5.07, 1.42], [8.0, 3.95, 13.83], [1.5, 2.14, 9.42], [11.08, 9.63, 0.71], [10.31, 12.81, 14.81], [3.7, 3.4, 11.91], [13.07, 7.29, 2.39], [13.89, 1.34, 11.05], [1.96, 10.63, 9.01], [2.28, 10.16, 12.76], [3.66, 2.98, 2.07], [9.84, 1.06, 0.61], [1.84, 11.95, 5.49], [6.37, 12.97, 9.1], [3.43, 12.05, 11.94], [9.94, 12.94, 7.86], [12.76, 15.3, 13.66], [2.79, 5.06, 7.59], [2.94, 11.48, 1.62]], "Te": [[7.9, 11.47, 7.71], [0.41, 11.29, 14.05], [13.42, 1.04, 4.57], [4.08, 9.86, 7.83], [6.89, 1.98, 12.68], [11.57, 0.48, 11.52], [1.81, 5.01, 12.21], [4.27, 6.28, 9.22], [11.27, 13.02, 5.69], [8.59, 3.24, 0.74], [9.92, 3.65, 4.66], [3.63, 13.74, 13.79], [0.24, 10.86, 7.16], [12.72, 12.82, 14.08], [9.0, 14.91, 14.22], [12.24, 9.03, 12.17], [8.69, 7.51, 14.33], [14.98, 0.64, 8.85], [2.99, 2.55, 7.43], [0.37, 14.34, 1.26], [4.23, 1.37, 0.24], [9.73, 7.7, 1.81], [9.59, 5.16, 12.33], [12.22, 3.24, 3.17], [0.75, 14.24, 5.45], [1.27, 10.65, 3.36], [13.56, 9.4, 1.1], [7.58, 0.43, 6.14], [15.15, 0.46, 13.07], [11.42, 7.64, 4.22], [9.34, 3.53, 9.98], [13.59, 3.84, 10.94], [0.39, 5.67, 8.14], [8.99, 11.34, 13.23], [5.95, 11.48, 4.66], [4.27, 14.83, 3.48], [12.31, 1.32, 0.25], [12.01, 5.73, 0.65], [5.93, 5.29, 14.52], [3.2, 8.27, 14.18], [6.47, 12.85, 0.94], [15.23, 6.47, 3.38], [6.37, 10.22, 0.01], [5.77, 11.54, 11.14], [15.35, 2.65, 1.4], [10.22, 11.8, 1.7], [3.01, 5.25, 1.16], [1.35, 8.88, 10.75], [8.91, 15.28, 2.62], [2.88, 1.1, 11.26], [11.24, 12.34, 9.99], [14.52, 5.31, 14.78], [7.63, 14.91, 10.09], [6.24, 6.99, 3.0], [1.65, 2.18, 3.58], [7.82, 7.56, 6.47], [3.01, 5.97, 5.25], [3.87, 8.49, 3.03], [8.59, 8.7, 10.47], [5.58, 4.17, 10.37], [11.44, 8.96, 7.86], [1.8, 12.84, 10.21], [10.86, 5.43, 8.73], [5.62, 2.98, 3.65], [11.15, 1.12, 8.04], [7.04, 4.9, 6.52], [4.54, 13.99, 7.68]]}}, "density": {"method": "The volume that VASP's r²SCAN+rVV10 gave after the learned potential's quench.", "known_error": "It was about 4% under the measured density in 32 chalcogenide glasses and films.", "g_per_cm3": 4.29}, "thermal_conductivity": {"method": "Calculated by the harmonic theory of Allen and Feldman, in r²SCAN+rVV10 without spin, by our plane-wave PAW DFT code. That relaxed the cell's atoms again at its volume, to 0.003 eV/Å, and found its force constants by perturbation theory, at 300 eV and Γ. They were interpolated to 4×4×4 wavevectors, with the long-ranged forces of the Born charges. A mode's diffusivity sums its couplings to the others by the heat flux, and we gave that sum's delta function a Gaussian's standard deviation of 0.34 meV, which is four spacings of the lower half of the modes. The modes have Bose–Einstein statistics, and the structure is frozen at every temperature. Anharmonicity, the long free paths of sound waves, any electrons' heat and a film's interfaces are left out.", "known_error": "It usually reads low, and it failed its check on changes. For about 35 chalcogenide glasses and films at room temperature, it gave a median of about 0.75 of the measured value, and 0.6 to 1.15 for eight in ten. Most bulk selenides read about 0.7, as did Ge₂Sb₂Te₅, the best-measured film, while one laboratory's films and two Te-rich glasses mostly read high. It followed the changes among bulk Ge–Ga–Se glasses, but among like tellurides it did worse than assuming none. Other temperatures are unchecked, and many such glasses soften or crystallise below 600 K.", "at_300_k_w_per_m_k": 0.119, "along_x_y_and_z_at_300_k_w_per_m_k": [0.095, 0.106, 0.157], "by_temperature_w_per_m_k": {"100 K": 0.102, "150 K": 0.11, "200 K": 0.115, "250 K": 0.118, "300 K": 0.119, "400 K": 0.121, "500 K": 0.122, "600 K": 0.123}}, "dielectric_response": {"method": "Perturbation theory in r²SCAN+rVV10 by our DFT code, on one shifted k-point, with the ions' part from the harmonic modes at Γ. One soft mode can dominate that part in a cell.", "known_error": "These weren't checked against measurements, and defect levels in a quenched cell's gap can inflate them. In 99 chalcogenide cells the electronic constant was a median 6% above that of a method in VASP, and the static one 9%.", "electronic_dielectric_constant": 8.02, "static_dielectric_constant": 11.1, "mean_born_charges_e": {"Si": 1.68, "Te": -0.83}}, "run_times": ["r²SCAN+rVV10 relaxation, perturbation theory with a field and Allen–Feldman sums in our DFT code (100 atoms): 2,435 s on 16 vCPUs (AMD EPYC)."]}